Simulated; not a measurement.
{"formula": "Y12Co6Cu", "space_group": "Im-3", "property": "orbital make-up of the electronic states", "method": {"name": "r²SCAN, with Löwdin's projections of the states", "program": "our DFT code", "known_error": "In our tests on 61 crystals, our DFT code and VASP agreed within 0.05 eV on a centre and 1 point on a share nine times in ten, but another choice of orbitals often changes a share by 10 to 60% of itself, and typically moves a centre by 0.1 eV, or by 0.3 for an early metal's d and 0.7 for a metal's p."}, "notes": ["Our DFT code projects the states on free atoms' orbitals, made orthogonal by Löwdin's method, and our own script averages over energy, so counts and shares are approximate.", "A shell's centre is the mean energy of the middle 80% of its filled states, over all its element's atoms, and its marks are the means around their 10% and 90% points. Its count includes its share of the bonds, so a formally empty shell has one too.", "Energies are from the Fermi level, and states are counted down to −12 eV, or −17 for Y 4d. A shell may have gaps between its marks, so its centre is a mean and needn't be a level. Weight in a distant band can pull a mark far out, and the centre too.", "Densities of states are of both spins, and are converged to about 5%, except beside narrow peaks and in dips. Those at the Fermi level are averaged over about 0.1 eV, so beside a steep edge they take in its tail.", "The rest of the states lies in shells that aren't named, such as most elements' outer s, or in no orbital, as between the atoms. Most metals' empty p shells aren't projected on, so their neighbours' counts and shares take in part of that weight.", "The d shell of Y is wide enough to take in part of the neighbours' states, so its weight in the filled states and at the Fermi level can be too high.", "The remaining notes are on the crystal's structure and ground state.", "r²SCAN puts the magnetic metals Cr, Fe and Co too low in energy beside many of their compounds, so one that has been made can seem unstable, most of all where that element is among its competing phases.", "r²SCAN can give a metal moments that are too large, or that the real one lacks, and can choose the wrong order."], "values": {"filled_shells": {"Y 4d": {"electrons_per_atom": 2.1, "centre_eV": -1.47, "lower_mark_eV": -3.0, "upper_mark_eV": -0.3}, "Co 3d": {"electrons_per_atom": 8.0, "centre_eV": -1.78, "lower_mark_eV": -3.0, "upper_mark_eV": -0.7}, "Cu 3d": {"electrons_per_atom": 9.7, "centre_eV": -2.56, "lower_mark_eV": -2.7, "upper_mark_eV": -2.2}}, "states_at_the_fermi_level_per_eV_per_atom": 0.71, "mean_states_per_eV_per_atom_in_ranges_from_the_fermi_level": {"−1.5 to 0 eV": 1.23, "−0.3 to 0 eV": 0.95, "0 to 0.3 eV": 0.85, "0 to 1.5 eV": 1.06}, "shares_at_the_fermi_level_percent": {"Y 4d": 59, "Co 3d": 23, "the rest": 18}, "states_at_the_fermi_level_per_eV_per_atom_of_its_element": {"Y 4d": 0.67, "Co 3d": 0.52, "Cu 3d": 0.042}}, "structure": {"cell": {"a": 9.655}, "sites": [["Y", "24g", 0, 0.1925, 0.3003], ["Co", "12e", 0.1118, 0, 0.5], ["Cu", "2a", 0, 0, 0]], "relaxed_in": "r²SCAN", "starting_structure": "a calculated one from the Alexandria database"}, "ground_state": {"method": "r²SCAN", "program": "our DFT code", "energy_above_hull_meV_per_atom": 63, "magnetic_order": "ferromagnetic"}, "notes_on_the_results": {"notes": ["Within 1.5 eV of the Fermi level the density of states, per eV and atom and averaged over about 0.1 eV, is highest (1.85) at −1.15 eV. Within 1.5 eV of the Fermi level it is lowest (0.62) at +0.60 eV."]}, "run_times": {"this_property": ["Our DFT code, r²SCAN single point with density of states (19 atoms, 5×5×5 k-mesh, 10×10×10 k-mesh for the density of states, spin-polarised): 81 s on 16 vCPUs (AMD EPYC)."]}}